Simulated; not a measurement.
{"formula": "FrTaBr6", "space_group": "C2/c", "property": "spin–orbit splittings at the band edges", "method": {"name": "r²SCAN with spin–orbit coupling", "program": "dft", "known_error": "In our tests on 11 semiconductors with no atom heavier than tellurium, r²SCAN's split-off energies were typically 5% under the measured ones (in Carrier and Wei, arXiv:cond-mat/0403409), while its gaps are usually too narrow, and its spin splittings have had only one test against measurement (Sakano et al., arXiv:1205.3005)."}, "notes": ["The bands, and so the gap, were made self-consistent with spin–orbit coupling, with no atom moved.", "The crystal has an inversion, which with time reversal keeps every level twofold, so no band's spins are split.", "Coordinates of k are in the reciprocal axes of the conventional cell.", "The remaining notes are on the crystal's structure and ground state.", "Nearly all the compounds of Fr from which the hull is built are copies of like elements' compounds, so a missing competing phase is likelier than usual.", "The gap of a halide in r²SCAN+rVV10 is typically 25 to 35% too narrow, by our tests.", "With spin–orbit coupling a gap in r²SCAN+rVV10 is usually too narrow, so it needn't be nearer the real one than the gap without."], "values": {"r²SCAN_gap_without_the_coupling_eV": 2.3, "r²SCAN_gap_with_the_coupling_eV": 2.09, "valence_top_at": "Γ", "conduction_bottom_at": "zone-boundary point k = (0.5, 0.5, −0.5)", "valence_spin_splitting_meV": 0, "valence_spin_splitting_coefficient_α_eV_Å": 0, "conduction_spin_splitting_meV": 0, "conduction_spin_splitting_coefficient_α_eV_Å": 0}, "structure": {"cell": {"a": 12.762, "b": 6.607, "c": 12.892, "beta": 101.48}, "sites": [["Fr", "4e", 0, 0.1019, 0.25], ["Ta", "4c", 0.25, 0.25, 0], ["Br", "8f", 0.0776, 0.3951, 0.8966], ["Br", "8f", 0.1512, 0.0621, 0.538], ["Br", "8f", 0.2141, 0.4159, 0.1656]], "relaxed_in": "r²SCAN+rVV10", "starting_structure": "a guess, made by putting other elements into another crystal's structure, with its cell estimated from like compounds, by learned potentials and a fit to DFT's volumes"}, "ground_state": {"method": "r²SCAN+rVV10", "program": "dft", "energy_above_hull_meV_per_atom": 0, "magnetic_order": "none"}, "notes_on_the_results": {"notes": ["Without the coupling, the conduction edge at the zone-boundary point k = (0.5, 0.5, −0.5) has three levels within 176 meV. With it, the second pair of levels there lies 113 meV higher than the first, and the third 266 meV higher. The closest fit to one threefold level has a split-off energy of 167 meV, with the reverse of the coupling's sign in p orbitals. That doesn't count as a value, since without the coupling another level lies only 133 meV beyond them, and may be among those pairs.", "Without the coupling, the valence edge isn't a threefold level that lies clear of the other bands, so it gets no split-off energy."]}, "run_times": {"this_property": ["r²SCAN single point (16 atoms, 24 k-points): 11 s on 4 vCPUs (AMD EPYC).", "r²SCAN single point (16 atoms, 72 k-points): 13 s on 16 vCPUs (Intel Xeon).", "r²SCAN single point with band energies, 2 runs (16 atoms, 24 k-points): 14 s (bands at 32 k-points) and 65 s (bands at 65 k-points) on 16 vCPUs (Intel Xeon).", "r²SCAN+SOC single point with band energies (16 atoms, 24 k-points, with a search for the band edges over many further k-points): 14 min on 16 vCPUs (Intel Xeon).", "Together these used 4.1 vCPU-hours."]}}